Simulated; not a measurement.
{"formula": "Ba2AgAu6Ga", "space_group": "R-3m", "property": "relaxed structure and formation energy", "method": {"name": "r²SCAN", "program": "dft", "known_error": "On alloys and other crystals with few anions or none in our tests, it missed measured formation enthalpies by 0.05 eV per atom and volumes by 1.5% on average. Its competing phases and elements may have used any of our builds. Put on one zero, their energies agreed within 0.13 meV per atom in nine of ten, but about one magnetic run in fifty ended in another state."}, "notes": ["A learned potential took the relaxation's first steps, and DFT finished it. No distortion of lower symmetry was looked for, except any that an order of spins or orbitals brings, so the crystal may be unstable against one.", "The values with spin–orbit coupling rest on a further run, with no atom moved. All the others leave it out.", "The hull is built from a list of measured and predicted phases of these elements, in the same method. Most of those were relaxed by a learned potential and then loosely by DFT, which in a few left the potential's cell as it was.", "In our tests the cohesive energies of 22 transition metals missed by 0.4 eV per atom on average, and a compound carries its elements' errors in proportion.", "The states at the Fermi level are averaged over about 0.1 eV.", "The formation energy is relative to bcc Ba, fcc Ag, fcc Au and α-Ga.", "Our list of phases has no other structure of this formula, so none was compared."], "structure": {"cell": {"a": 6.843, "c": 18.753}, "sites": [["Ba", "6c", 0, 0, 0.2791], ["Ag", "3a", 0, 0, 0], ["Au", "18h", 0.1391, 0.8609, 0.1145], ["Ga", "3b", 0, 0, 0.5]], "relaxed_in": "r²SCAN", "before_relaxation": {"source": "a calculated one from the Alexandria database", "space_group": "C2/m", "cell": {"a": 11.913, "b": 6.93, "c": 7.47, "beta": 121.44}, "sites": [["Ba", "4i", 0.2774, 0, 0.8323], ["Ag", "2a", 0, 0, 0], ["Au", "4i", 0.2534, 0, 0.3381], ["Au", "8j", 0.0458, 0.2087, 0.3439], ["Ga", "2d", 0, 0.5, 0.5]]}}, "values": {"formation_energy_eV_per_atom": -0.508, "energy_above_hull_meV_per_atom": 74, "cohesive_energy_eV_per_atom": 3.54, "band_gap_eV": 0.0, "states_at_fermi_level_per_eV_per_atom": 0.4, "unenhanced_sommerfeld_coefficient_mJ_per_K2_per_mol_of_atoms": 0.95, "density_g_per_cm3": 10.7, "volume_Å3_per_atom": 25.35, "magnetic_order": "none", "formation_energy_with_spin_orbit_eV_per_atom": -0.502, "band_gap_with_spin_orbit_eV": 0.0, "states_at_fermi_level_with_spin_orbit_per_eV_per_atom": 0.41, "dimensions_of_bonding": 3, "is_polar": false, "nearest_neighbours_Å": {"Au–Ga": 2.5, "Ag–Au": 2.71, "Ba–Au": 3.5}, "neighbours": {"Ba": "12 Au (3 at 3.50, 6 at 3.62 and 3 at 3.91 Å), 3 Ag at 4.08 Å, 1 Ga at 4.14 Å and 3 Ba at 4.44 Å", "Ag": "6 Au at 2.71 Å and 6 Ba at 4.08 Å [icosahedron]", "Au": "1 Ga at 2.50 Å, 1 Ag at 2.71 Å, 4 Au (2 at 2.86 and 2 at 3.02 Å) and 4 Ba (1 at 3.50, 2 at 3.62 and 1 at 3.91 Å)", "Ga": "6 Au at 2.50 Å"}, "lowest_mixture_of_other_formulas": [{"formula": "BaAu2", "space_group": "P6/mmm", "share_of_atoms": 0.433, "formation_energy_eV_per_atom": -0.816, "structure_is_from": "the Materials Project"}, {"formula": "BaAu5Ga2", "space_group": "Pnma", "share_of_atoms": 0.4, "formation_energy_eV_per_atom": -0.511, "structure_is_by_analogy": true}, {"formula": "Ag3Au", "space_group": "Pm-3m", "share_of_atoms": 0.133, "formation_energy_eV_per_atom": -0.059, "structure_is_from": "the Materials Project"}, {"formula": "BaAu5", "space_group": "P6/mmm", "share_of_atoms": 0.033, "formation_energy_eV_per_atom": -0.486, "structure_is_from": "the Materials Project"}], "energy_above_that_mixture_meV_per_atom": 74}, "notes_on_the_results": {"notes": ["The crystal's relaxation began in space group C2/m with 10 atoms in the primitive cell, and ended within 0.03 Å of the higher symmetry of space group R-3m.", "No lower state came from starting with parallel spins."]}, "run_times": {"relaxation_and_ground_state": ["The learned potential PET-MAD, first guess at the structure, which DFT may not use (10 atoms): 9 s on 4 vCPUs (Intel Xeon).", "r²SCAN single point, 2 runs (10 atoms): 12 s (5×5×5 k-mesh, light settings) and 19 s (48 k-points, spin-polarised) on 4 vCPUs (AMD EPYC).", "r²SCAN single point, 2 runs (10 atoms, 5×5×5 k-mesh, spin-polarised, light settings): 9 to 12 s each on 16 vCPUs (AMD EPYC).", "r²SCAN relaxation, 2 runs (10 atoms): 20 s (144 k-points, 6 steps) and 24 s (336 k-points, 5 steps) on 16 vCPUs (AMD EPYC).", "r²SCAN single point with band energies (10 atoms, 180 k-points, bands at 264 k-points): 20 s on 16 vCPUs (AMD EPYC).", "r²SCAN single point with density of states (10 atoms, 75 k-points, 600-point k-mesh for the density of states): 16 s on 16 vCPUs (AMD EPYC).", "r²SCAN+SOC single point with density of states (10 atoms, 75 k-points, 600-point k-mesh for the density of states): 48 s on 16 vCPUs (AMD EPYC).", "Together these used 42 vCPU-minutes."]}}